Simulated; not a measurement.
{"property": "XPS core-level shifts at a defect", "host": "crystalline InGaZnO₄, with Ga and Zn ordered in rows", "formula": "InGaZnO4", "space_group": "P2/m", "defect": "W on a site of In next to an interstitial O", "symbol": "W_In–O_i(+3)", "charge": 3, "series": ["Core-level shifts of W in crystalline InGaZnO₄, with Ga and Zn ordered in rows", "Core-level shifts of the host's atoms around a guest on a site of In next to an interstitial O in crystalline InGaZnO₄, with Ga and Zn ordered in rows"], "method": "Every value is calculated by DFT, and not measured, in the plane-wave PAW program VASP 6.6.1. The cell has 168 sites, on a lattice from r²SCAN in our DFT code, with one mean-value k-point, a cutoff of 410 eV, a finer grid for the density than usual and the PAW files Ga_d_GW, In_d, O, W_sv and Zn. The start is the lowest state of this charge in an earlier search of many sites, shapes and spins, in r²SCAN and HSE06. Its relaxation is in the meta-GGA r²SCAN, as a closed shell. That state's bonds, charges and core levels are used to choose at most three atoms, within 5.5 Å of the defect. On that structure, r²SCAN, the screened hybrid HSE06 and the GGA PBEsol give each one's binding energy as the difference of two total energies (ΔSCF), without and with a whole core hole. Its electron leaves the cell, the valence electrons relax, and the atoms and the other core electrons are held. The hole has no spin, and there is no spin–orbit coupling. Such an energy holds a constant of the PAW file, so only its shift is given, from a reference in the same supercell. Our own code aligns each cell with the perfect one by its far atoms' core levels, and takes out the potential of a charged defect's images, as Kumagai and Oba's point charges (Phys. Rev. B 89, 195205) in the crystal's calculated static permittivity. Bader charges are from critic2, with the smooth valence density summed in the whole density's basins, so they can differ from all-electron ones. The warm-ups start from neutral atoms' density, which in a charged cell draws a harmless warning from VASP's mixer (BRMIX).", "definitions": "A positive shift is to a higher binding energy. It's that between two peaks of one sample, with one Fermi level, in the limit of few defects. A defect that moves the Fermi level also moves all the peaks together, which isn't counted. A charged defect's own potential is counted, with no screening by free carriers or by a nearby defect of the other sign. The initial-state part is from the Kohn–Sham core level in the ground state, and the screening part is the rest, which is negative where the electrons screen the hole better than at the reference. The final state is the one that an SCF with a closed shell reached, and there are no satellites, widths or intensities. Few atoms lie beside a dilute defect, so a shift doesn't show that its peak could be seen. A small v is a vacancy.", "lab_check": "This method missed its lab check, whose mark was a mean miss of 25%. On 36 shifts of a host's atom with one or two known bonds changed, r²SCAN's mean miss was 0.63 eV, or 56% of the measured shifts' mean size (59% in HSE06 and 52% in PBEsol). Of the 34 that were measured at 0.3 eV or more, it gave 33 the right sign and 1 almost no shift, but it gave the smaller shift of Si–H in silicon the wrong sign. All are lines of O, C, Si, Ge or As, so no metal's line was checked, and none was measured at a lone defect in a bulk crystal. They are of the same bond at a surface, at an interface or in a film, where its strain, screening and charge differ. Our shift was too large in 13 of the 14 where our defect was charged (mostly O–H), and too small in 15 of the 22 where it was neutral. On 6 shifts between two forms of a guest, mostly in heavily doped or implanted samples, r²SCAN's mean miss was 2.55 eV (89%), with every sign right. Most of that miss is from two shifts in SiO₂ between forms of opposite charge, which it made about 2.5 times too large.", "known_error": "In our tests in r²SCAN, a cell about twice as large moved 35 shifts at 16 charged defects by a mean 0.02 eV (1.5% of their mean size) and at most 0.08, and 12 shifts at 6 neutral ones by a mean 0.04 eV (6%) and at most 0.15, at a deep defect in silicon. A cutoff of 600 eV with harder PAW files for the light elements moved 20 shifts by a mean 0.01 eV (0.7%). Like atoms' core levels in the perfect cells differ by up to 0.04 eV, and mostly by under 0.01, so a shift of under 0.1 eV means little. Searching 61 defects again, with three times the random moves, found a lower state at 7 of their 183 stable charges (4%).", "lines": [{"line": "W 4f", "atom": "W1", "which": "the defect's own W", "neighbours_in_r²SCAN": "7 O at 1.88 to 2.24 Å", "Bader_charge_in_r²SCAN_e": 3.01, "against": "the line of W_Ga(+3) in the same crystal", "note": "With the hole the lowest empty level lies only 0.14 eV in r²SCAN and 0.12 eV in PBEsol above the highest filled one, at this k-point. So some charge may have fallen towards that hole, or another final state may lie close by, and this shift is less sure. With the hole in the reference the lowest empty level lies only 0.12 eV in r²SCAN and 0.13 eV in PBEsol above the highest filled one, at this k-point, and the far atoms feel only part of the charge that they do of a hole in the perfect crystal (66% in r²SCAN and 66% in PBEsol). So some charge may have fallen towards that hole, or another final state may lie close by, and this shift is less sure.", "shift_eV": {"r²SCAN": -0.25, "HSE06": -0.29, "PBEsol": -0.24}, "agreement_between_methods": "The three methods agree on the sign. They span 0.05 eV, or 19% of their mean size.", "parts_in_r²SCAN_eV": {"initial_state": -0.08, "screening": -0.17}, "alignment_and_images_included_in_r²SCAN_eV": -0.09, "reference_sites_in_r²SCAN": [{"neighbours": "5 O at 1.79 to 2.10 Å", "Bader_charge_e": 2.94}]}, {"line": "O 1s", "atom": "O2", "which": "part of the defect itself, on no site of O's own or sharing one", "neighbours_in_r²SCAN": "1 O at 1.44 Å and 1 W at 2.01 Å", "Bader_charge_in_r²SCAN_e": -0.6, "against": "the mean line of O's sites in the perfect crystal", "shift_eV": {"r²SCAN": 2.86, "HSE06": 2.96, "PBEsol": 2.76}, "agreement_between_methods": "The three methods agree on the sign. They span 0.20 eV, or 7% of their mean size.", "parts_in_r²SCAN_eV": {"initial_state": 2.85, "screening": 0.01}, "alignment_and_images_included_in_r²SCAN_eV": 0.79, "reference_sites_in_r²SCAN": [{"share": 0.25, "neighbours": "2 Ga at 1.88 to 2.15 Å and 2 Zn at 1.97 to 1.98 Å", "Bader_charge_e": -1.3, "shift_from_the_mean_eV": 0.07}, {"share": 0.25, "neighbours": "2 Ga at 1.89 to 1.90 Å and 2 Zn at 1.99 to 2.34 Å", "Bader_charge_e": -1.3, "shift_from_the_mean_eV": 0.27}, {"share": 0.25, "neighbours": "1 Zn at 1.98 Å and 3 In at 2.15 to 2.17 Å", "Bader_charge_e": -1.28, "shift_from_the_mean_eV": -0.24}, {"share": 0.25, "neighbours": "1 Ga at 1.94 Å and 3 In at 2.21 to 2.23 Å", "Bader_charge_e": -1.3, "shift_from_the_mean_eV": -0.1}]}, {"line": "In 3d", "atom": "In17", "which": "the In whose bonds the defect changes most, or one of several such, which is on or near a site of its own, 3.4 Å from the nearest part of the defect", "neighbours_in_r²SCAN": "7 O at 2.13 to 2.63 Å", "Bader_charge_in_r²SCAN_e": 1.95, "against": "the line of In on the same kind of site in the perfect crystal", "shift_eV": {"r²SCAN": 1.12, "HSE06": 1.14, "PBEsol": 1.04}, "shift_from_the_mean_line_of_all_its_sites_eV": {"r²SCAN": 1.09, "HSE06": 1.12, "PBEsol": 1.02}, "agreement_between_methods": "The three methods agree on the sign. They span 0.10 eV, or 9% of their mean size.", "parts_in_r²SCAN_eV": {"initial_state": 1.17, "screening": -0.05}, "alignment_and_images_included_in_r²SCAN_eV": 0.74, "reference_sites_in_r²SCAN": [{"is_this_atom's": true, "share": 0.5, "neighbours": "6 O at 2.17 to 2.23 Å", "Bader_charge_e": 1.94, "shift_from_the_mean_eV": -0.03}, {"share": 0.5, "neighbours": "6 O at 2.15 to 2.21 Å", "Bader_charge_e": 1.94, "shift_from_the_mean_eV": 0.03}]}], "structure_in_r²SCAN": {"shape": "One W lies 0.47 Å from a 6-fold site of In, with 7 O at 1.88 to 2.24 Å. One O lies 0.94 Å from a 4-fold site of O, with 1 O at 1.44 Å and 1 W at 2.01 Å. Those two atoms are 2.01 Å apart. The site of In that holds W is of kind 1 of 2, which has 6 O at 2.17 to 2.23 Å in the perfect crystal. The site of O that holds O and O is of kind 4 of 4, which has 1 Ga at 1.94 Å and 3 In at 2.21 to 2.23 Å in the perfect crystal.", "largest_force_eV_per_Å": 0.03, "nearest_and_most_shifted_atoms": {"columns": "atom, x, y and z (Å from the defect's middle), Bader charge (e), and initial-state shift (eV; Ga 2p, In 3d, O 1s, W 4f and Zn 2p) from its own site in the perfect crystal, or for one of the defect's own atoms from its reference", "rows": ["W1 0.478 0.282 0.841 +3.01 -0.08", "O2 -0.478 -0.282 -0.840 -0.60 +2.85", "O3 -1.706 -1.001 -0.648 -0.67 +2.76", "O4 -1.181 1.015 1.321 -1.16 +2.04", "O5 0.297 -1.548 1.324 -1.18 +2.02", "O6 2.052 1.170 1.456 -1.19 +1.80", "O7 0.526 1.907 -0.448 -1.22 +1.21", "O8 1.949 -0.576 -0.445 -1.24 +1.25", "O9 0.472 0.256 3.077 -1.26 +1.57", "Ga10 -1.269 -0.742 -2.952 +1.95 +1.01", "O11 0.357 0.185 -3.154 -1.26 +0.88", "In12 -1.371 -2.795 0.488 +1.96 +0.94", "In13 -3.094 0.168 0.520 +1.96 +0.89", "Zn14 1.979 -0.698 -2.498 +1.34 +1.00", "Zn15 0.394 2.049 -2.568 +1.34 +0.85", "O16 -2.863 0.216 -2.884 -1.28 +0.72", "In17 -1.274 3.098 0.114 +1.95 +1.17", "O18 1.908 1.098 5.528 -1.30 +1.37", "O19 0.448 -1.582 5.627 -1.29 +1.28"]}, "references": {"W_Ga(+3)": "One W lies on a 5-fold site of Ga, with 5 O at 1.79 to 2.10 Å."}, "primitive_cell_Å": ["6.6346 0.0248 0.0275", "-1.6479 2.8543 0.0000", "1.6985 0.9806 8.6074"], "supercell_matrix": [[-2, -3, 1], [0, 3, -1], [-1, -3, -1]], "nearest_image_Å": 13.2}, "run_times": ["r²SCAN relaxation in VASP, with core levels and a triplet's single point, 2 runs (168 to 169 atoms): 1,848 to 2,508 s each on 16 vCPUs (AMD EPYC, Intel Xeon).", "r²SCAN relaxation of the perfect cell in VASP, with core levels (168 atoms): 1,183 s on 16 vCPUs (AMD EPYC).", "r²SCAN single point in VASP, and its Bader charges in critic2, 3 runs (168 to 169 atoms): 662 to 760 s each on 16 vCPUs (AMD EPYC, Intel Xeon).", "r²SCAN single points without a core hole and with each, in VASP, from a semilocal warm-up, 4 runs (168 to 169 atoms): 2,516 to 4,280 s each on 16 vCPUs (AMD EPYC, Intel Xeon).", "HSE06 single point without a core hole, in VASP, from a semilocal warm-up, 3 runs (168 to 169 atoms): 2,505 to 3,777 s each on 16 vCPUs (AMD EPYC).", "HSE06 single point with a core hole, in VASP, from a semilocal warm-up, 10 runs (168 to 169 atoms): 2,747 to 5,612 s each on 16 vCPUs (AMD EPYC, Intel Xeon).", "PBEsol single points without a core hole and with each, in VASP, from a semilocal warm-up, 4 runs (168 to 169 atoms): 609 to 3,202 s each on 16 vCPUs (AMD EPYC).", "PBEsol single point without a core hole, in VASP, from a semilocal warm-up (168 atoms): 293 s on 16 vCPUs (AMD EPYC)."]}